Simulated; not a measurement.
{"formula": "InN", "space_group": "P6_3mc", "property": "effective masses", "method": {"name": "r²SCAN without spin–orbit coupling or phonons, as the bare bands' conductivity masses, averaged over each edge's carriers at 300 K", "program": "The DFT code and BoltzTraP2 26.3.1", "known_error": "Our tests don't cover masses that fail their checks, or that are from a gap under 0.1 eV."}, "notes": ["Carrier masses, by BoltzTraP2 on the DFT code's bands in r²SCAN without spin–orbit coupling, whose gap is 0.07 eV. They are averaged over the carriers in all of a band edge's valleys at 300 K, with one relaxation time. The figures in these notes are only a guide, and aren't given as values."], "caution": "Some of these results are doubtful; see the notes after them.", "structure": {"cell": {"a": 3.548, "c": 5.722}, "sites": [["In", "2b", "1/3", "2/3", 0], ["N", "2b", "1/3", "2/3", 0.3794]], "relaxed_in": "r²SCAN", "starting_structure": "a measured one from the Crystallography Open Database"}, "values": {"electron_mass_mₑ": null, "hole_mass_mₑ": null}, "ground_state": {"method": "r²SCAN", "program": "dft", "energy_above_hull_meV_per_atom": 0, "magnetic_order": "none"}, "notes_on_the_results": {"notes": ["Electrons, whose edge lies at Γ: 0.027 mₑ in the ab plane and 0.029 along c, with a harmonic mean of 0.027. Their density-of-states mass, with all bands and valleys, is 0.021 mₑ. At the edge's own wavevector, the next band lies 3.13 eV higher. Among the states within 0.1 eV of the edge, that vertical distance falls to about 3.03 eV.", "Holes, whose edge lies at Γ: 1.52 mₑ in the ab plane and 1.89 along c, with a harmonic mean of 1.63. Their density-of-states mass, with all bands and valleys, is 2.41 mₑ. Two bands meet at the edge.", "With a gap under 0.1 eV the masses are unsure, since a slight error in the levels could close it, or change a light mass greatly.", "The remaining notes are on the crystal's structure and ground state.", "In r²SCAN, a gap as narrow as this crystal's is often half the real one, or less."]}, "run_times": {"this_property": ["r²SCAN single point with band energies, 6 runs (4 atoms, 847 k-points): from 5 s (bands at 32 k-points) to 17 s (bands at 320 k-points) on 4 vCPUs, summing to 56 s.", "BoltzTraP2, band interpolation and Boltzmann transport (4 atoms, 5 bands, 188 irreducible k-points): 25 s on 4 vCPUs (Intel Xeon).", "Together these used 5.4 vCPU-minutes."]}}